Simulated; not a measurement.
{"formula": "Ag2ZnSnTe4", "space_group": "I-4", "property": "Pockels effect", "method": {"name": "r²SCAN perturbation theory for χ⁽²⁾, the Raman tensors and the Born charges, and r²SCAN+rVV10 finite displacements for the vibrations at Γ, in a clamped cell at 0 K and at low optical frequency", "program": "The DFT code, with our own scripts for combining those by Veithen, Gonze and Ghosez's formula", "known_error": "The error of these figures isn't known, since our tests against measurement counted no such run."}, "notes": ["If spin–orbit coupling, which this response leaves out, makes the real gap narrower than r²SCAN's is without it, the electrons' response is probably larger, and if it closes or inverts the gap these values don't hold.", "The remaining notes are on the crystal's structure and ground state.", "The ground state's two gaps alone don't show whether spin–orbit coupling has inverted the bands.", "r²SCAN+rVV10 puts Cu's and Ag's filled d levels too high, so such a compound's gap is typically 0.6 to 1.1 eV too narrow, and can close.", "With spin–orbit coupling a gap in r²SCAN+rVV10 is usually too narrow, unless the bands are inverted, so it needn't be nearer the real one than the gap without."], "caution": "Some of these results are doubtful; see the notes after them.", "values": {"largest_r_pm_per_V": null, "largest_n3r_pm_per_V": null, "largest_n3r_over_the_permittivity_along_the_field_pm_per_V": null}, "structure": {"cell": {"a": 6.388, "c": 12.38}, "sites": [["Ag", "2a", 0, 0, 0], ["Ag", "2c", 0, 0.5, 0.25], ["Zn", "2b", 0, 0, 0.5], ["Sn", "2d", 0, 0.5, 0.75], ["Te", "8g", 0.241, 0.2419, 0.3806]], "relaxed_in": "r²SCAN+rVV10", "starting_structure": "a calculated one, made by putting other elements into a structure from the Materials Project or the Crystallography Open Database and relaxing it with the learned potential PET-OMat"}, "ground_state": {"method": "r²SCAN+rVV10", "program": "dft", "energy_above_hull_meV_per_atom": 18, "magnetic_order": "none"}, "notes_on_the_results": {"notes": ["This run failed a check, so its figures are only in these notes, as calculated, and aren't given as values. In r²SCAN+rVV10 the least direct gap is only 0.43 eV, under our limit of 0.7 eV, below which a response of third order depends strongly on the gap, and may not be converged.", "The electrons' response keeps r²SCAN's own gap, which is about 0.5 eV on its k-mesh, though a mesh can miss the band edges. The cell is clamped, as above its acoustic resonances, so the part that a piezoelectric strain adds is left out.", "r in pm/V, with its electrons' and its ions' parts in brackets, and x, y and z along a, b and c: r₆₃ = +12.0 (+11.9, +0.11), r₄₁ = +11.7 (+11.4, +0.28), r₁₃ = −1.04 (−0.98, −0.06), r₅₁ = −0.55 (−0.94, +0.39), and symmetry gives the rest.", "The largest coefficient for any polarisation of the light and direction of the field is 13.6 pm/V, for light polarised at θ = 56° from z and φ = −43° from x, and a field at θ = 53° from z and φ = −45° from x. The clamped permittivity along that field is 13.3.", "Of that coefficient, taken as positive, the electrons give +13.4 pm/V and the ions +0.24. The ions' largest parts come from the vibrations at 131 cm⁻¹ (+0.52 pm/V, with its kinetic energy 58% on Te and 38% on Ag), 136 cm⁻¹ (+0.41 pm/V, with 57% on Te and 41% on Ag) and 180 cm⁻¹ (−0.27 pm/V, with 54% on Sn and 42% on Te).", "The electrons' refractive index n at low frequency is 3.322 for light polarised across c and 3.394 along it. A field E changes the refractive index n by −n³rE/2.", "The product n³r reaches 511 pm/V, for about the same light and field as r.", "The ratio of n³r to the clamped permittivity along the field reaches 38.6 pm/V, for about the same light and field as r."]}, "run_times": {"this_property": ["r²SCAN DFPT Raman tensors and χ⁽²⁾ with their ground state (8 atoms, 4×4×4 k-mesh, 7×7×7 k-mesh for the density and further k-points of its own for the field's response): 54 min on 16 vCPUs (AMD EPYC).", "r²SCAN+rVV10 finite-difference Γ-point phonons with their ground state (8 atoms, 144 k-points): 2.0 min on 16 vCPUs (AMD EPYC).", "r²SCAN DFPT permittivity and Born charges with their ground state (8 atoms, 144 k-points, further k-points of its own for the field's response): 7.0 min on 4 vCPUs (Intel Xeon 6975P-C).", "Together these used 15 vCPU-hours."]}}